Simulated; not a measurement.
{"material": "amorphous SiO₂/largely crystalline HfO₂ with an oxide layer of 50% Ra and 50% Zr", "family": "dipole layers between amorphous silica and largely crystalline hafnia", "design": {"dopant": "Zr", "codopant": "Ra", "share": 50}, "added_cations_1e14_per_cm2": {"Ra": 3.63, "Zr": 3.63}, "method": "Learned potentials made this structure. NEP89 quenched the two films, and PET-MAD relaxed them, and then, with every mass set to 25 u, melted the middle of the stack at 5000 K, held it at 3200 K for 4.5 ps, cooled it to 1400 K in 9 ps and then to 100 K, and relaxed it. r²SCAN at 500 eV (PAW, Γ point, dipole correction) then relaxed it for up to 12 steps, towards 0.12 eV/Å. Atoms tagged 0 stayed where the potentials put them, and those tagged 2 moved as one body. The undoped stacks' and crystalline oxides' values were calculated beforehand in the DFT code, with the same PAW files. A threshold shift is the vacuum step of a blank, which is the same stack with a layer of HfO₂, less this stack's.", "check_against_measurements": "This method missed its check: for six elements, differences between mean shifts were 0.32 V off, where 0.25 was allowed and predicting no change gives 0.44. That supports a large change's direction, and not its size. The other quantities are unchecked. No measured shift was compared for Ra. No measured shift was compared for Zr.", "limits": "There is no silicon channel, gate metal or fixed charge, and the layer was put at the interface by hand. The potentials have no explicit long-range electrostatics. PET-MAD's energies favour large dipoles more than r²SCAN's do, so it probably exaggerates differences between layers. The slab's free faces can set its gap. The melt's height is fixed by an assumed volume for each oxide, which the added thickness mostly repeats.", "note": "This is one small glass. Its step scatters from glass to glass by 0.6 to 1.2 V, depending on the layer, so only the mean of many is a prediction. A state's shares are as the DFT code divides it among the atoms, and another division would give other shares.", "zero_of_the_shifts": "The blank only adds HfO₂ to HfO₂, which should shift nothing, yet its vacuum step lies 0.26 ± 0.05 V from that of the stack with no layer, for an unknown cause. So the zero of these shifts is unsure by about that much, and those from the blank were mostly more negative than the measured ones.", "threshold_shift_of_all_cells_V": {"mean": -0.737, "standard_error": 0.071, "cells": 128, "mean_from_the_stack_with_no_layer": -0.472}, "r2SCAN": {"vacuum_step_hafnia_less_silica_eV": -0.639, "slab_gap_eV": 3.939, "highest_filled_state_shares": {"O": 0.95, "Si": 0.0, "Hf": 0.05, "Ra": 0.0, "Zr": 0.0}, "lowest_empty_state_shares": {"O": 0.35, "Si": 0.03, "Hf": 0.04, "Ra": 0.01, "Zr": 0.57}, "threshold_shift_V": -0.377, "largest_force_left_eV_per_angstrom": 0.101, "dopants": {"Ra": {"effective_coordination_number": 7.17, "oxygen_bond_angstrom": 2.887, "share_of_its_oxygens_on_Si": 0.25, "share_of_its_oxygens_on_Hf": 0.88}, "Zr": {"effective_coordination_number": 4.28, "oxygen_bond_angstrom": 2.023, "share_of_its_oxygens_on_Si": 0.56, "share_of_its_oxygens_on_Hf": 0.38}}, "Si_O_Si_bridges": 39, "oxygens_on_one_Si": 18, "O_O_bonds": 0}, "structure_from_the_learned_potentials": {"cell_angstrom": [10.5, 10.5, 30.0], "elements": "O Si O O O Si Si Si Si O O Si O O O O Si O O O O O O Si O Si O O O O O Si O O O O Si O O Si O O Si O Si Si O O O Si Si Si Si O Si Si O Si O O O Si Si O O O O O O O O O O Hf O O O Hf Hf Hf O O O Hf O O O O Hf Hf Hf Hf O Hf Hf O O O O O Hf Hf O O O Hf Hf Hf O O O O O O O Hf O O O O O O O Hf O O Hf Hf Hf O O Hf O O O O Hf O O O O O O Hf Ra O Zr O O O O O O Zr Ra O O O O Ra Zr O Zr Ra", "tags": "10011101111111000001100011010111011110101011100001010001110100000111000122221112212121111111212211222121222122221112111221121212211122112211221211111111111111111111", "positions_angstrom": [[2.126, 9.481, 15.179], [4.524, 10.298, 6.005], [1.972, 4.996, 6.551], [3.181, 10.445, 9.94], [2.658, 6.007, 10.714], [3.156, 4.511, 10.201], [3.104, 3.962, 7.121], [10.009, 6.142, 12.292], [6.84, 10.416, 14.246], [1.175, 8.697, 10.285], [5.564, 9.756, 13.509], [1.91, 10.024, 10.879], [1.18, 1.475, 19.712], [9.149, 1.816, 12.018], [4.598, 0.019, 7.643], [3.506, 0.895, 5.342], [0.924, 6.164, 7.016], [7.426, 4.479, 6.398], [9.435, 8.549, 8.715], [1.046, 6.035, 12.811], [7.36, 3.992, 10.873], [1.912, 10.171, 6.946], [0.801, 6.593, 8.585], [9.848, 1.529, 6.349], [2.962, 7.871, 12.676], [8.514, 8.675, 12.524], [3.828, 8.836, 5.781], [9.683, 9.607, 11.917], [4.62, 3.964, 6.454], [2.181, 3.406, 10.849], [6.969, 6.445, 9.694], [0.09, 7.672, 9.57], [3.237, 8.404, 8.299], [4.628, 4.347, 10.909], [6.017, 4.178, 13.215], [3.616, 5.388, 13.103], [0.961, 8.716, 16.006], [7.57, 10.186, 7.598], [9.256, 4.773, 12.684], [2.565, 8.672, 6.825], [2.447, 10.368, 12.392], [9.697, 3.078, 6.756], [5.045, 5.116, 12.275], [4.284, 7.782, 15.214], [5.492, 7.134, 16.105], [2.15, 1.126, 6.225], [9.974, 0.565, 7.662], [9.91, 5.659, 6.632], [6.497, 2.114, 6.985], [6.212, 7.571, 10.632], [7.138, 0.727, 6.415], [9.667, 0.562, 11.183], [8.919, 4.444, 7.104], [8.658, 4.427, 8.722], [4.135, 9.626, 8.928], [7.272, 4.84, 9.497], [5.289, 8.706, 9.82], [2.56, 6.391, 12.281], [6.092, 4.233, 8.6], [1.634, 8.243, 17.431], [2.488, 2.455, 7.121], [8.942, 10.105, 8.48], [6.124, 3.7, 7.057], [1.508, 7.546, 6.342], [8.492, 1.073, 5.57], [7.381, 8.408, 11.417], [8.731, 0.356, 9.891], [8.094, 9.465, 13.851], [3.309, 4.565, 8.586], [6.03, 0.002, 5.469], [0.724, 1.404, 5.492], [5.532, 6.628, 11.811], [3.584, 2.847, 22.84], [5.334, 3.963, 23.122], [0.088, 5.373, 22.64], [5.328, 5.334, 24.59], [4.214, 7.152, 19.798], [7.34, 0.409, 20.56], [6.953, 4.295, 20.376], [7.087, 1.38, 24.231], [7.085, 0.124, 22.649], [1.778, 3.95, 20.948], [1.833, 0.084, 24.603], [8.712, 10.011, 17.263], [7.082, 8.097, 22.832], [6.609, 3.202, 15.985], [8.658, 7.911, 17.138], [3.632, 4.178, 18.724], [2.588, 8.3, 19.199], [5.132, 3.771, 17.377], [3.27, 5.258, 20.339], [5.266, 10.436, 17.18], [3.573, 5.374, 22.64], [0.003, 3.066, 20.179], [8.838, 3.962, 23.124], [8.831, 5.337, 24.592], [8.992, 1.538, 17.026], [5.076, 4.266, 21.013], [8.84, 0.084, 24.601], [5.335, 0.085, 24.604], [5.332, 9.215, 23.132], [5.959, 8.044, 19.428], [3.581, 0.123, 22.648], [6.578, 2.181, 20.305], [0.087, 2.847, 22.842], [3.578, 6.625, 24.225], [1.835, 3.964, 23.128], [0.055, 10.447, 20.45], [0.086, 0.125, 22.644], [0.081, 8.099, 22.835], [5.338, 2.527, 24.651], [1.827, 7.778, 24.655], [8.879, 4.148, 20.981], [3.859, 3.354, 15.83], [6.954, 10.308, 15.897], [3.586, 1.378, 24.231], [6.994, 4.108, 18.387], [6.993, 6.429, 19.873], [5.712, 8.183, 17.367], [1.837, 2.527, 24.658], [5.332, 7.775, 24.653], [9.134, 4.93, 15.996], [10.023, 3.756, 18.436], [7.08, 6.628, 24.22], [3.965, 2.205, 13.002], [7.077, 5.373, 22.636], [3.679, 9.261, 13.923], [8.833, 9.215, 23.128], [0.087, 1.376, 24.232], [10.031, 9.702, 18.735], [6.946, 1.505, 13.771], [8.408, 3.417, 17.083], [7.089, 2.848, 22.837], [8.828, 7.777, 24.652], [5.734, 9.44, 20.887], [7.019, 10.044, 18.664], [1.83, 9.215, 23.128], [3.58, 8.098, 22.841], [9.184, 1.47, 20.509], [1.806, 6.461, 19.616], [1.831, 5.335, 24.602], [8.836, 2.528, 24.658], [8.821, 9.366, 21.035], [0.081, 6.629, 24.225], [1.52, 1.515, 16.401], [0.779, 0.768, 10.83], [2.113, 2.082, 12.403], [0.353, 7.363, 15.353], [3.903, 9.726, 18.538], [5.041, 1.747, 17.878], [9.94, 6.762, 10.782], [1.245, 2.517, 14.004], [4.398, 0.565, 15.436], [7.914, 3.305, 12.56], [2.342, 5.596, 15.815], [6.831, 6.912, 15.236], [10.326, 9.863, 16.052], [9.144, 7.277, 13.164], [4.955, 5.742, 16.746], [9.672, 6.868, 19.972], [5.109, 2.411, 14.557], [1.728, 9.227, 20.776], [8.808, 6.82, 15.547], [3.818, 1.507, 20.296]]}, "structure_after_r2SCAN": {"cell_angstrom": [10.5, 10.5, 30.0], "elements": "O Si O O O Si Si Si Si O O Si O O O O Si O O O O O O Si O Si O O O O O Si O O O O Si O O Si O O Si O Si Si O O O Si Si Si Si O Si Si O Si O O O Si Si O O O O O O O O O O Hf O O O Hf Hf Hf O O O Hf O O O O Hf Hf Hf Hf O Hf Hf O O O O O Hf Hf O O O Hf Hf Hf O O O O O O O Hf O O O O O O O Hf O O Hf Hf Hf O O Hf O O O O Hf O O O O O O Hf Ra O Zr O O O O O O Zr Ra O O O O Ra Zr O Zr Ra", "tags": "10011101111111000001100011010111011110101011100001010001110100000111000122221112212121111111212211222121222122221112111221121212211122112211221211111111111111111111", "positions_angstrom": [[1.778, 9.984, 14.911], [4.524, 10.298, 6.005], [1.972, 4.996, 6.551], [3.163, 10.485, 9.887], [2.603, 6.263, 10.627], [3.061, 4.732, 10.176], [3.104, 3.962, 7.121], [9.951, 6.364, 12.3], [6.639, 10.763, 14.077], [1.11, 8.832, 10.227], [5.333, 10.18, 13.348], [1.822, 10.201, 10.772], [0.697, 2.226, 19.501], [9.113, 2.052, 11.883], [4.598, 0.019, 7.643], [3.506, 0.895, 5.342], [0.924, 6.164, 7.016], [7.426, 4.479, 6.398], [9.435, 8.549, 8.715], [1.01, 6.392, 12.787], [7.308, 4.17, 10.888], [1.912, 10.171, 6.946], [0.801, 6.593, 8.585], [9.848, 1.529, 6.349], [2.883, 8.255, 12.46], [8.429, 8.927, 12.438], [3.828, 8.836, 5.781], [9.64, 9.867, 11.935], [4.62, 3.964, 6.454], [1.977, 3.714, 10.77], [6.978, 6.527, 9.589], [0.104, 7.714, 9.55], [3.237, 8.404, 8.299], [4.519, 4.571, 10.891], [5.919, 4.429, 13.162], [3.564, 5.769, 13.025], [0.642, 9.276, 15.82], [7.57, 10.186, 7.598], [9.231, 4.986, 12.689], [2.565, 8.672, 6.825], [2.266, 10.7, 12.264], [9.697, 3.078, 6.756], [4.97, 5.368, 12.228], [3.935, 8.248, 15.086], [5.17, 7.647, 15.971], [2.15, 1.126, 6.225], [9.974, 0.565, 7.662], [9.91, 5.659, 6.632], [6.497, 2.114, 6.985], [6.261, 7.676, 10.536], [7.138, 0.727, 6.415], [9.605, 0.761, 11.086], [8.919, 4.444, 7.104], [8.658, 4.427, 8.722], [4.135, 9.626, 8.928], [7.266, 4.908, 9.465], [5.315, 8.778, 9.747], [2.515, 6.739, 12.176], [6.092, 4.233, 8.6], [1.334, 8.981, 17.27], [2.488, 2.455, 7.121], [8.942, 10.105, 8.48], [6.124, 3.7, 7.057], [1.508, 7.546, 6.342], [8.492, 1.073, 5.57], [7.41, 8.587, 11.25], [8.649, 0.419, 9.84], [7.846, 9.712, 13.713], [3.309, 4.565, 8.586], [6.03, 0.002, 5.469], [0.724, 1.404, 5.492], [5.576, 6.812, 11.737], [3.116, 3.679, 22.654], [4.866, 4.795, 22.935], [-0.38, 6.206, 22.453], [4.86, 6.166, 24.404], [3.782, 7.838, 19.672], [6.868, 1.15, 20.366], [6.51, 5.033, 20.175], [6.619, 2.212, 24.044], [6.617, 0.956, 22.462], [1.332, 4.701, 20.767], [1.365, 0.916, 24.416], [8.405, 10.589, 17.096], [6.614, 8.93, 22.645], [6.29, 3.614, 15.863], [8.344, 8.477, 17.014], [3.263, 4.84, 18.517], [2.16, 9.0, 19.078], [4.778, 4.296, 17.21], [2.849, 5.951, 20.12], [4.954, 10.983, 17.057], [3.105, 6.206, 22.453], [-0.453, 3.806, 20.042], [8.37, 4.794, 22.938], [8.363, 6.169, 24.405], [8.688, 2.128, 16.86], [4.642, 5.047, 20.839], [8.372, 0.917, 24.414], [4.867, 0.917, 24.418], [4.864, 10.047, 22.945], [5.505, 8.74, 19.287], [3.113, 0.955, 22.461], [6.105, 2.92, 20.106], [-0.381, 3.679, 22.656], [3.11, 7.457, 24.038], [1.367, 4.797, 22.941], [-0.395, 11.202, 20.262], [-0.382, 0.957, 22.457], [-0.387, 8.931, 22.648], [4.87, 3.359, 24.464], [1.359, 8.61, 24.468], [8.417, 4.925, 20.807], [3.596, 3.811, 15.608], [6.672, 10.758, 15.721], [3.118, 2.21, 24.044], [6.607, 4.749, 18.19], [6.549, 7.137, 19.688], [5.368, 8.711, 17.219], [1.369, 3.359, 24.472], [4.864, 8.607, 24.466], [8.746, 5.454, 15.783], [9.568, 4.481, 18.308], [6.612, 7.46, 24.034], [3.732, 2.582, 12.869], [6.609, 6.205, 22.449], [3.438, 9.707, 13.802], [8.365, 10.047, 22.941], [-0.381, 2.208, 24.045], [9.683, 10.332, 18.585], [6.818, 1.842, 13.61], [8.053, 3.997, 16.946], [6.621, 3.68, 22.651], [8.36, 8.609, 24.465], [5.282, 10.218, 20.708], [6.652, 10.704, 18.465], [1.362, 10.047, 22.942], [3.112, 8.93, 22.654], [8.717, 2.222, 20.325], [1.379, 7.179, 19.445], [1.363, 6.167, 24.415], [8.368, 3.36, 24.471], [8.352, 10.158, 20.854], [-0.387, 7.461, 24.038], [1.222, 2.0, 16.274], [0.68, 0.932, 10.599], [1.884, 2.38, 12.292], [0.051, 7.875, 15.271], [3.622, 10.274, 18.403], [4.601, 2.29, 17.705], [9.912, 6.858, 10.752], [1.013, 2.895, 13.854], [4.09, 0.97, 15.275], [7.869, 3.502, 12.582], [2.04, 6.059, 15.618], [6.509, 7.468, 15.093], [9.982, 10.411, 15.852], [9.025, 7.526, 13.081], [4.634, 6.238, 16.544], [9.26, 7.594, 19.891], [4.869, 2.807, 14.441], [1.297, 10.013, 20.612], [8.486, 7.378, 15.433], [3.337, 2.25, 20.124]]}, "run_times": ["melt and quench of 2 cells with the learned potential PET-MAD, 64 runs (164 atoms): 1,951 to 5,797 s each on 4 vCPUs (AMD EPYC, Intel Xeon).", "r²SCAN relaxation, 128 runs (164 atoms): 260 to 1,866 s each on 16 vCPUs (AMD EPYC, Intel Xeon).", "HSE06 single point, 4 runs (164 atoms): 632 to 1,075 s each on 16 vCPUs (AMD EPYC, Intel Xeon)."]}